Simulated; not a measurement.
{"material": "amorphous P₀.₉Tb₀.₁O₂.₄ on GaN", "family": "amorphous insulators on GaN and silicon carbide", "design": {"channel": "GaN", "host": "P", "guest": "Tb", "share": 0.1, "nitrogen": 0}, "what": "one periodic stack of amorphous P₀.₉Tb₀.₁O₂.₄ and GaN(0001), with two interfaces", "formula": "Ga120Tb3H18N120O86P29", "method": "Quenched from the melt with the learned potential PET-MAD, and partly relaxed in r²SCAN (our DFT code) with the channel's inner planes held. The barriers use this stack's line-up, HSE06 edges for the channel, and dielectric-dependent PBE0 edges for the vibrating glass. The channel is two mirrored halves, whose backs are capped with hydrogen and face each other across a gap.", "check_against_measurements": {"summary": "Barriers for holes were compared with 18 photoemission values from three groups, mostly of simple oxides on GaN. A change of insulator within one group's values was 0.63 eV off, against 1.03 eV for predicting no change, but among the metal oxides alone it was hardly better than predicting no change. Barriers for electrons failed the same check (1.6 eV off, no better than no change), and oxynitrides, the interface's own dipole and the other properties are unchecked.", "properties": {"barrier for holes": {"bar": "missed, with an error in a change of 0.63 eV, where 0.5 was allowed and predicting no change gives 1.03", "least_change_taken_as_resolved": "0.65 eV"}}, "failed": {"barrier for electrons": "an error in a change of 1.63 eV, against a bar of 0.50 and 1.60 for predicting no change"}}, "known_limit": "Against 12 measured cases on GaN and SiC, ten of this method's conduction edges were within about 0.8 eV, as often high as low. MgO's was about 3 eV too low, and that of an oxide of Al and Ti 1.5 eV too high. So a change in the barrier for electrons between insulators was no better than predicting none. Where our DFT code holds a lanthanide's 4f shell in the core, it uses pslibrary's PAW files with an added f projector. That projector was set by agreement with VASP, so a repeat in VASP isn't wholly independent.", "caveats": ["The learned potential treated Tb as Y. DFT has Tb with its 4f shell in the core, so the edges leave out any 4f levels.", "By our own rule, a cell is partly crystallised if its cations' strongest Bragg peak is over half a perfect crystal's. Glassy ones have 0.15 to 0.4 of it, and some lie between.", "The hybrid's gaps of these glasses can miss those of real films by about 2 eV either way. Silica's is 9.9 eV against a measured 8.9 (Afanas'ev and Stesmans, 2000), and MgO's barriers on GaN are 2.3 eV for holes and 0.1 for electrons, against a measured 1.2 and 2.8 (Supardan and colleagues, 2019)."], "quench_ps": 13.8, "partly_crystallised": false, "strongest_bragg_peak_of_the_cations": 0.263, "barriers_ev": {"electrons": 5.224, "holes": 0.795}, "r2scan_gap_at_one_k_point_ev": 0.836, "largest_force_left_ev_angstrom": 0.231, "structure_from_learned_potential": {"lattice_angstrom": [[9.567, 5.524, 0.0], [-9.567, 5.524, 0.0], [0.0, 0.0, 47.991]], "sites_fractional": [["Ga", 0.0055, 0.5042, 0.5848], ["Ga", 0.1724, 0.8404, 0.5863], ["Ga", 0.9952, 0.9983, 0.5858], ["Ga", 0.168, 0.3336, 0.5834], ["Ga", 0.3324, 0.6651, 0.5849], ["Ga", 0.3377, 0.1658, 0.5817], ["Ga", 0.5, 0.5014, 0.5829], ["Ga", 0.6649, 0.8283, 0.583], ["Ga", 0.5006, 0.9943, 0.5827], ["Ga", 0.6694, 0.336, 0.5834], ["Ga", 0.8295, 0.6657, 0.5858], ["Ga", 0.8385, 0.1685, 0.5835], ["N", 0.1697, 0.6743, 0.5717], ["N", 0.3365, 0.0016, 0.5701], ["N", 0.1667, 0.1618, 0.5718], ["N", 0.3334, 0.4993, 0.5704], ["N", 0.4992, 0.8279, 0.5703], ["N", 0.4997, 0.3333, 0.5708], ["N", 0.6678, 0.6645, 0.5693], ["N", 0.8306, 0.9978, 0.5707], ["N", 0.6683, 0.1661, 0.5722], ["N", 0.8373, 0.5029, 0.5719], ["N", 0.0008, 0.8332, 0.5736], ["N", 0.0038, 0.3372, 0.5705], ["Ga", 0.1674, 0.6682, 0.531], ["Ga", 0.333, 0.9994, 0.5298], ["Ga", 0.1659, 0.1655, 0.5305], ["Ga", 0.3335, 0.5004, 0.5302], ["Ga", 0.4996, 0.8316, 0.5301], ["Ga", 0.5, 0.3338, 0.5299], ["Ga", 0.6673, 0.6666, 0.5297], ["Ga", 0.8329, 0.9993, 0.5303], ["Ga", 0.6671, 0.1665, 0.5306], ["Ga", 0.8347, 0.5015, 0.5309], ["Ga", 0.0001, 0.8331, 0.5316], ["Ga", 0.0008, 0.3345, 0.5302], ["N", 0.0, 0.5, 0.5172], ["N", 0.1667, 0.8333, 0.5172], ["N", 0.0, 0.0, 0.5172], ["N", 0.1667, 0.3333, 0.5172], ["N", 0.3333, 0.6667, 0.5172], ["N", 0.3333, 0.1667, 0.5172], ["N", 0.5, 0.5, 0.5172], ["N", 0.6667, 0.8333, 0.5172], ["N", 0.5, 0.0, 0.5172], ["N", 0.6667, 0.3333, 0.5172], ["N", 0.8333, 0.6667, 0.5172], ["N", 0.8333, 0.1667, 0.5172], ["Ga", 0.0, 0.5, 0.4764], ["Ga", 0.1667, 0.8333, 0.4764], ["Ga", 0.0, 0.0, 0.4764], ["Ga", 0.1667, 0.3333, 0.4764], ["Ga", 0.3333, 0.6667, 0.4764], ["Ga", 0.3333, 0.1667, 0.4764], ["Ga", 0.5, 0.5, 0.4764], ["Ga", 0.6667, 0.8333, 0.4764], ["Ga", 0.5, 0.0, 0.4764], ["Ga", 0.6667, 0.3333, 0.4764], ["Ga", 0.8333, 0.6667, 0.4764], ["Ga", 0.8333, 0.1667, 0.4764], ["N", 0.1667, 0.6667, 0.4631], ["N", 0.3333, 1.0, 0.4631], ["N", 0.1667, 0.1667, 0.4631], ["N", 0.3333, 0.5, 0.4631], ["N", 0.5, 0.8333, 0.4631], ["N", 0.5, 0.3333, 0.4631], ["N", 0.6667, 0.6667, 0.4631], ["N", 0.8333, 1.0, 0.4631], ["N", 0.6667, 0.1667, 0.4631], ["N", 0.8333, 0.5, 0.4631], ["N", 0.0, 0.8333, 0.4631], ["N", 1.0, 0.3333, 0.4631], ["Ga", 0.1667, 0.6667, 0.4223], ["Ga", 0.3333, 1.0, 0.4223], ["Ga", 0.1667, 0.1667, 0.4223], ["Ga", 0.3333, 0.5, 0.4223], ["Ga", 0.5, 0.8333, 0.4223], ["Ga", 0.5, 0.3333, 0.4223], ["Ga", 0.6667, 0.6667, 0.4223], ["Ga", 0.8333, 1.0, 0.4223], ["Ga", 0.6667, 0.1667, 0.4223], ["Ga", 0.8333, 0.5, 0.4223], ["Ga", 0.0, 0.8333, 0.4223], ["Ga", 1.0, 0.3333, 0.4223], ["N", 0.0, 0.5, 0.409], ["N", 0.1667, 0.8333, 0.409], ["N", 0.0, 0.0, 0.409], ["N", 0.1667, 0.3333, 0.409], ["N", 0.3333, 0.6667, 0.409], ["N", 0.3333, 0.1667, 0.409], ["N", 0.5, 0.5, 0.409], ["N", 0.6667, 0.8333, 0.409], ["N", 0.5, 0.0, 0.409], ["N", 0.6667, 0.3333, 0.409], ["N", 0.8333, 0.6667, 0.409], ["N", 0.8333, 0.1667, 0.409], ["Ga", 0.0, 0.5, 0.3682], ["Ga", 0.1667, 0.8333, 0.3682], ["Ga", 0.0, 0.0, 0.3682], ["Ga", 0.1667, 0.3333, 0.3682], ["Ga", 0.3333, 0.6667, 0.3682], ["Ga", 0.3333, 0.1667, 0.3682], ["Ga", 0.5, 0.5, 0.3682], ["Ga", 0.6667, 0.8333, 0.3682], ["Ga", 0.5, 0.0, 0.3682], ["Ga", 0.6667, 0.3333, 0.3682], ["Ga", 0.8333, 0.6667, 0.3682], ["Ga", 0.8333, 0.1667, 0.3682], ["N", 0.1667, 0.6667, 0.3548], ["N", 0.3333, 1.0, 0.3548], ["N", 0.1667, 0.1667, 0.3548], ["N", 0.3333, 0.5, 0.3548], ["N", 0.5, 0.8333, 0.3548], ["N", 0.5, 0.3333, 0.3548], ["N", 0.6667, 0.6667, 0.3548], ["N", 0.8333, 1.0, 0.3548], ["N", 0.6667, 0.1667, 0.3548], ["N", 0.8333, 0.5, 0.3548], ["N", 0.0, 0.8333, 0.3548], ["N", 1.0, 0.3333, 0.3548], ["H", 0.3333, 1.0, 0.3336], ["H", 0.1667, 0.1667, 0.3336], ["H", 0.3333, 0.5, 0.3336], ["H", 0.5, 0.8333, 0.3336], ["H", 0.6667, 0.6667, 0.3336], ["H", 0.6667, 0.1667, 0.3336], ["H", 0.8333, 0.5, 0.3336], ["H", 0.0, 0.8333, 0.3336], ["H", 1.0, 0.3333, 0.3336], ["Ga", 0.0056, 0.5027, 0.0002], ["Ga", 0.1703, 0.8315, 0.0006], ["Ga", 0.0025, 0.0003, 0.0012], ["Ga", 0.168, 0.3322, 0.0017], ["Ga", 0.3336, 0.6669, 0.0042], ["Ga", 0.3308, 0.1615, 0.0004], ["Ga", 0.5011, 0.5058, 0.9983], ["Ga", 0.6664, 0.8323, 0.0003], ["Ga", 0.4988, 0.0026, 0.0001], ["Ga", 0.6735, 0.3336, 0.0003], ["Ga", 0.8328, 0.6643, 0.0004], ["Ga", 0.8383, 0.1668, 0.9992], ["N", 0.1663, 0.6664, 0.0158], ["N", 0.3328, 0.9977, 0.0146], ["N", 0.1691, 0.1659, 0.0146], ["N", 0.3348, 0.498, 0.0138], ["N", 0.5028, 0.8373, 0.0134], ["N", 0.5026, 0.3355, 0.0102], ["N", 0.667, 0.6664, 0.0135], ["N", 0.8326, 0.9978, 0.0132], ["N", 0.6713, 0.1659, 0.0129], ["N", 0.8375, 0.5008, 0.0134], ["N", 0.001, 0.8317, 0.012], ["N", 0.0008, 0.3343, 0.0134], ["Ga", 0.1659, 0.6665, 0.0553], ["Ga", 0.3332, 0.9993, 0.0546], ["Ga", 0.1672, 0.1664, 0.0547], ["Ga", 0.3337, 0.4991, 0.0546], ["Ga", 0.5012, 0.835, 0.0543], ["Ga", 0.5003, 0.3339, 0.0532], ["Ga", 0.6665, 0.6666, 0.0541], ["Ga", 0.833, 0.9999, 0.054], ["Ga", 0.6677, 0.1663, 0.0538], ["Ga", 0.8345, 0.5003, 0.0541], ["Ga", 0.0004, 0.8331, 0.0538], ["Ga", 0.9998, 0.3336, 0.0541], ["N", 0.0, 0.5, 0.0675], ["N", 0.1667, 0.8333, 0.0675], ["N", 0.0, 0.0, 0.0675], ["N", 0.1667, 0.3333, 0.0675], ["N", 0.3333, 0.6667, 0.0675], ["N", 0.3333, 0.1667, 0.0675], ["N", 0.5, 0.5, 0.0675], ["N", 0.6667, 0.8333, 0.0675], ["N", 0.5, 0.0, 0.0675], ["N", 0.6667, 0.3333, 0.0675], ["N", 0.8333, 0.6667, 0.0675], ["N", 0.8333, 0.1667, 0.0675], ["Ga", 0.0, 0.5, 0.1082], ["Ga", 0.1667, 0.8333, 0.1082], ["Ga", 0.0, 0.0, 0.1082], ["Ga", 0.1667, 0.3333, 0.1082], ["Ga", 0.3333, 0.6667, 0.1082], ["Ga", 0.3333, 0.1667, 0.1082], ["Ga", 0.5, 0.5, 0.1082], ["Ga", 0.6667, 0.8333, 0.1082], ["Ga", 0.5, 0.0, 0.1082], ["Ga", 0.6667, 0.3333, 0.1082], ["Ga", 0.8333, 0.6667, 0.1082], ["Ga", 0.8333, 0.1667, 0.1082], ["N", 0.1667, 0.6667, 0.1216], ["N", 0.3333, 1.0, 0.1216], ["N", 0.1667, 0.1667, 0.1216], ["N", 0.3333, 0.5, 0.1216], ["N", 0.5, 0.8333, 0.1216], ["N", 0.5, 0.3333, 0.1216], ["N", 0.6667, 0.6667, 0.1216], ["N", 0.8333, 1.0, 0.1216], ["N", 0.6667, 0.1667, 0.1216], ["N", 0.8333, 0.5, 0.1216], ["N", 0.0, 0.8333, 0.1216], ["N", 1.0, 0.3333, 0.1216], ["Ga", 0.1667, 0.6667, 0.1624], ["Ga", 0.3333, 1.0, 0.1624], ["Ga", 0.1667, 0.1667, 0.1624], ["Ga", 0.3333, 0.5, 0.1624], ["Ga", 0.5, 0.8333, 0.1624], ["Ga", 0.5, 0.3333, 0.1624], ["Ga", 0.6667, 0.6667, 0.1624], ["Ga", 0.8333, 1.0, 0.1624], ["Ga", 0.6667, 0.1667, 0.1624], ["Ga", 0.8333, 0.5, 0.1624], ["Ga", 0.0, 0.8333, 0.1624], ["Ga", 1.0, 0.3333, 0.1624], ["N", 0.0, 0.5, 0.1757], ["N", 0.1667, 0.8333, 0.1757], ["N", 0.0, 0.0, 0.1757], ["N", 0.1667, 0.3333, 0.1757], ["N", 0.3333, 0.6667, 0.1757], ["N", 0.3333, 0.1667, 0.1757], ["N", 0.5, 0.5, 0.1757], ["N", 0.6667, 0.8333, 0.1757], ["N", 0.5, 0.0, 0.1757], ["N", 0.6667, 0.3333, 0.1757], ["N", 0.8333, 0.6667, 0.1757], ["N", 0.8333, 0.1667, 0.1757], ["Ga", 0.0, 0.5, 0.2165], ["Ga", 0.1667, 0.8333, 0.2165], ["Ga", 0.0, 0.0, 0.2165], ["Ga", 0.1667, 0.3333, 0.2165], ["Ga", 0.3333, 0.6667, 0.2165], ["Ga", 0.3333, 0.1667, 0.2165], ["Ga", 0.5, 0.5, 0.2165], ["Ga", 0.6667, 0.8333, 0.2165], ["Ga", 0.5, 0.0, 0.2165], ["Ga", 0.6667, 0.3333, 0.2165], ["Ga", 0.8333, 0.6667, 0.2165], ["Ga", 0.8333, 0.1667, 0.2165], ["N", 0.1667, 0.6667, 0.2298], ["N", 0.3333, 1.0, 0.2298], ["N", 0.1667, 0.1667, 0.2298], ["N", 0.3333, 0.5, 0.2298], ["N", 0.5, 0.8333, 0.2298], ["N", 0.5, 0.3333, 0.2298], ["N", 0.6667, 0.6667, 0.2298], ["N", 0.8333, 1.0, 0.2298], ["N", 0.6667, 0.1667, 0.2298], ["N", 0.8333, 0.5, 0.2298], ["N", 0.0, 0.8333, 0.2298], ["N", 1.0, 0.3333, 0.2298], ["H", 0.3333, 1.0, 0.2511], ["H", 0.1667, 0.1667, 0.2511], ["H", 0.3333, 0.5, 0.2511], ["H", 0.5, 0.8333, 0.2511], ["H", 0.6667, 0.6667, 0.2511], ["H", 0.6667, 0.1667, 0.2511], ["H", 0.8333, 0.5, 0.2511], ["H", 0.0, 0.8333, 0.2511], ["H", 1.0, 0.3333, 0.2511], ["O", 0.0359, 0.1819, 0.6595], ["Tb", 0.6235, 0.0221, 0.6841], ["O", 0.447, 0.0056, 0.7764], ["O", 0.2902, 0.613, 0.6214], ["O", 0.1492, 0.2955, 0.9639], ["O", 0.0512, 0.5362, 0.9621], ["O", 0.5531, 0.3189, 0.668], ["P", 0.1481, 0.6917, 0.8116], ["O", 0.868, 0.3339, 0.7482], ["P", 0.1631, 0.5761, 0.6408], ["O", 0.6613, 0.3634, 0.6206], ["O", 0.488, 0.5497, 0.9603], ["P", 0.3518, 0.2792, 0.7564], ["O", 0.5157, 0.3663, 0.8197], ["O", 0.2207, 0.6743, 0.9217], ["O", 0.8329, 0.1279, 0.8956], ["O", 0.7548, 0.3861, 0.8243], ["P", 0.6689, 0.3249, 0.935], ["O", 0.2867, 0.511, 0.8956], ["P", 0.333, 0.6542, 0.903], ["O", 0.1573, 0.7365, 0.7421], ["O", 0.0611, 0.1836, 0.8714], ["O", 0.9261, 0.7135, 0.9178], ["P", 0.5272, 0.4835, 0.7965], ["O", 0.3143, 0.6675, 0.9665], ["P", 0.841, 0.2742, 0.8967], ["O", 0.9388, 0.3174, 0.8272], ["O", 0.7156, 0.468, 0.9214], ["O", 0.6377, 0.7849, 0.6206], ["O", 0.8534, 0.1458, 0.7897], ["O", 0.8747, 0.105, 0.7407], ["P", 0.1612, 0.2142, 0.8435], ["O", 0.7841, 0.6226, 0.9634], ["O", 0.0055, 0.0279, 0.9632], ["O", 0.3461, 0.002, 0.9189], ["O", 0.2437, 0.3384, 0.7568], ["O", 0.7845, 0.284, 0.8673], ["O", 0.9666, 0.3894, 0.9084], ["O", 0.8944, 0.1868, 0.6199], ["O", 0.8996, 0.9397, 0.8944], ["O", 0.5216, 0.5227, 0.621], ["Tb", 0.3199, 0.0357, 0.8128], ["P", 0.8806, 0.4004, 0.8438], ["O", 0.7867, 0.6707, 0.6234], ["O", 0.2906, 0.3257, 0.6676], ["O", 0.8272, 0.2096, 0.7001], ["O", 0.8429, 0.9147, 0.7748], ["O", 0.2121, 0.5417, 0.7528], ["P", 0.6991, 0.7526, 0.6961], ["O", 0.7342, 0.3391, 0.9633], ["O", 0.6721, 0.6683, 0.9232], ["O", 0.7898, 0.0555, 0.8401], ["O", 0.4763, 0.7175, 0.9226], ["O", 0.1816, 0.6802, 0.6615], ["P", 0.215, 0.4281, 0.7345], ["P", 0.5827, 0.2553, 0.6434], ["O", 0.2996, 0.1046, 0.9637], ["O", 0.6465, 0.8121, 0.9614], ["P", 0.5094, 0.9595, 0.7542], ["P", 0.8062, 0.0196, 0.768], ["O", 0.2668, 0.7141, 0.7887], ["P", 0.8939, 0.1565, 0.8214], ["O", 0.2987, 0.1651, 0.7772], ["O", 0.9585, 0.9971, 0.6233], ["O", 0.0685, 0.3297, 0.722], ["O", 0.4936, 0.0444, 0.963], ["O", 0.8852, 0.1691, 0.9611], ["O", 0.5011, 0.4041, 0.7677], ["P", 0.3899, 0.802, 0.8478], ["O", 0.4979, 0.7737, 0.8381], ["O", 0.2148, 0.9072, 0.6237], ["O", 0.6343, 0.6208, 0.7138], ["O", 0.9712, 0.5297, 0.8581], ["O", 0.2116, 0.1108, 0.8416], ["O", 0.3828, 0.2633, 0.7269], ["O", 0.4021, 0.9439, 0.8435], ["O", 0.6246, 0.6471, 0.664], ["O", 0.0439, 0.1733, 0.921], ["O", 0.1805, 0.7973, 0.9626], ["P", 0.1877, 0.6678, 0.9533], ["O", 0.2325, 0.6878, 0.8382], ["O", 0.6496, 0.1697, 0.6493], ["O", 0.257, 0.3638, 0.8418], ["O", 0.6435, 0.9603, 0.7664], ["O", 0.6974, 0.5307, 0.8577], ["P", 0.8954, 0.2523, 0.7281], ["O", 0.4125, 0.7933, 0.7481], ["P", 0.3982, 0.0794, 0.9446], ["Tb", 0.4771, 0.43, 0.694], ["O", 0.1443, 0.4379, 0.6572], ["O", 0.3251, 0.4878, 0.7131], ["O", 0.5093, 0.2501, 0.9369], ["O", 0.4492, 0.5553, 0.7995], ["O", 0.4524, 0.9321, 0.6188], ["P", 0.676, 0.4708, 0.8301], ["O", 0.6937, 0.5651, 0.8028], ["O", 0.3699, 0.7741, 0.8822], ["O", 0.4271, 0.1441, 0.6275], ["O", 0.7817, 0.0036, 0.657], ["O", 0.3893, 0.9702, 0.6667], ["P", 0.175, 0.3178, 0.6508], ["O", 0.6144, 0.8266, 0.6978], ["O", 0.8501, 0.8342, 0.6922], ["O", 0.5454, 0.0324, 0.7267], ["O", 0.0386, 0.1629, 0.8199], ["O", 0.1485, 0.8289, 0.8116], ["O", 0.7027, 0.2347, 0.9151], ["P", 0.6469, 0.6597, 0.6323], ["P", 0.9553, 0.0885, 0.8938], ["P", 0.3628, 0.9749, 0.6366], ["O", 0.0283, 0.516, 0.6225], ["P", 0.0186, 0.1654, 0.9528], ["O", 0.0183, 0.563, 0.805], ["P", 0.2514, 0.7026, 0.7564], ["P", 0.5658, 0.6834, 0.9428], ["O", 0.2011, 0.3106, 0.6198], ["P", 0.7934, 0.6327, 0.9314], ["P", 0.9073, 0.0835, 0.6397]]}, "structure_after_r2scan": {"lattice_angstrom": [[9.567, 5.524, 0.0], [-9.567, 5.524, 0.0], [0.0, 0.0, 47.991]], "sites_fractional": [["Ga", 0.0056, 0.5043, 0.5849], ["Ga", 0.172, 0.8414, 0.5859], ["Ga", 0.9956, 0.9995, 0.5864], ["Ga", 0.1689, 0.3338, 0.5835], ["Ga", 0.332, 0.6651, 0.5849], ["Ga", 0.3396, 0.1662, 0.5837], ["Ga", 0.5005, 0.5014, 0.5831], ["Ga", 0.6652, 0.8285, 0.5833], ["Ga", 0.4996, 0.9938, 0.583], ["Ga", 0.6695, 0.3359, 0.5835], ["Ga", 0.8297, 0.6658, 0.5858], ["Ga", 0.8386, 0.1687, 0.5838], ["N", 0.1696, 0.6747, 0.5715], ["N", 0.337, 0.0026, 0.57], ["N", 0.168, 0.1621, 0.5723], ["N", 0.3339, 0.4997, 0.5704], ["N", 0.4994, 0.8282, 0.5705], ["N", 0.5, 0.3333, 0.571], ["N", 0.668, 0.665, 0.5693], ["N", 0.831, 0.9981, 0.5708], ["N", 0.668, 0.1657, 0.5723], ["N", 0.8374, 0.503, 0.5719], ["N", 0.0002, 0.8341, 0.5736], ["N", 0.0042, 0.3373, 0.5707], ["Ga", 0.1674, 0.6683, 0.531], ["Ga", 0.3332, 1.0, 0.53], ["Ga", 0.1665, 0.1654, 0.531], ["Ga", 0.3336, 0.5004, 0.5303], ["Ga", 0.4997, 0.8318, 0.5303], ["Ga", 0.4995, 0.3334, 0.5303], ["Ga", 0.6672, 0.6666, 0.5298], ["Ga", 0.8329, 0.9994, 0.5305], ["Ga", 0.6669, 0.1663, 0.5308], ["Ga", 0.8347, 0.5016, 0.531], ["Ga", 0.9999, 0.8333, 0.5318], ["Ga", 0.0009, 0.3345, 0.5304], ["N", 0.0, 0.5, 0.5172], ["N", 0.1667, 0.8333, 0.5172], ["N", 0.0, 0.0, 0.5172], ["N", 0.1667, 0.3333, 0.5172], ["N", 0.3333, 0.6667, 0.5172], ["N", 0.3333, 0.1667, 0.5172], ["N", 0.5, 0.5, 0.5172], ["N", 0.6667, 0.8333, 0.5172], ["N", 0.5, 0.0, 0.5172], ["N", 0.6667, 0.3333, 0.5172], ["N", 0.8333, 0.6667, 0.5172], ["N", 0.8333, 0.1667, 0.5172], ["Ga", 0.0, 0.5, 0.4764], ["Ga", 0.1667, 0.8333, 0.4764], ["Ga", 0.0, 0.0, 0.4764], ["Ga", 0.1667, 0.3333, 0.4764], ["Ga", 0.3333, 0.6667, 0.4764], ["Ga", 0.3333, 0.1667, 0.4764], ["Ga", 0.5, 0.5, 0.4764], ["Ga", 0.6667, 0.8333, 0.4764], ["Ga", 0.5, 0.0, 0.4764], ["Ga", 0.6667, 0.3333, 0.4764], ["Ga", 0.8333, 0.6667, 0.4764], ["Ga", 0.8333, 0.1667, 0.4764], ["N", 0.1667, 0.6667, 0.4631], ["N", 0.3333, 1.0, 0.4631], ["N", 0.1667, 0.1667, 0.4631], ["N", 0.3333, 0.5, 0.4631], ["N", 0.5, 0.8333, 0.4631], ["N", 0.5, 0.3333, 0.4631], ["N", 0.6667, 0.6667, 0.4631], ["N", 0.8333, 1.0, 0.4631], ["N", 0.6667, 0.1667, 0.4631], ["N", 0.8333, 0.5, 0.4631], ["N", 0.0, 0.8333, 0.4631], ["N", 1.0, 0.3333, 0.4631], ["Ga", 0.1667, 0.6667, 0.4223], ["Ga", 0.3333, 1.0, 0.4223], ["Ga", 0.1667, 0.1667, 0.4223], ["Ga", 0.3333, 0.5, 0.4223], ["Ga", 0.5, 0.8333, 0.4223], ["Ga", 0.5, 0.3333, 0.4223], ["Ga", 0.6667, 0.6667, 0.4223], ["Ga", 0.8333, 1.0, 0.4223], ["Ga", 0.6667, 0.1667, 0.4223], ["Ga", 0.8333, 0.5, 0.4223], ["Ga", 0.0, 0.8333, 0.4223], ["Ga", 1.0, 0.3333, 0.4223], ["N", 0.0, 0.5, 0.409], ["N", 0.1667, 0.8333, 0.409], ["N", 0.0, 0.0, 0.409], ["N", 0.1667, 0.3333, 0.409], ["N", 0.3333, 0.6667, 0.409], ["N", 0.3333, 0.1667, 0.409], ["N", 0.5, 0.5, 0.409], ["N", 0.6667, 0.8333, 0.409], ["N", 0.5, 0.0, 0.409], ["N", 0.6667, 0.3333, 0.409], ["N", 0.8333, 0.6667, 0.409], ["N", 0.8333, 0.1667, 0.409], ["Ga", 0.0, 0.5, 0.3682], ["Ga", 0.1667, 0.8333, 0.3682], ["Ga", 0.0, 0.0, 0.3682], ["Ga", 0.1667, 0.3333, 0.3682], ["Ga", 0.3333, 0.6667, 0.3682], ["Ga", 0.3333, 0.1667, 0.3682], ["Ga", 0.5, 0.5, 0.3682], ["Ga", 0.6667, 0.8333, 0.3682], ["Ga", 0.5, 0.0, 0.3682], ["Ga", 0.6667, 0.3333, 0.3682], ["Ga", 0.8333, 0.6667, 0.3682], ["Ga", 0.8333, 0.1667, 0.3682], ["N", 0.1667, 0.6667, 0.3548], ["N", 0.3333, 1.0, 0.3548], ["N", 0.1667, 0.1667, 0.3548], ["N", 0.3333, 0.5, 0.3548], ["N", 0.5, 0.8333, 0.3548], ["N", 0.5, 0.3333, 0.3548], ["N", 0.6667, 0.6667, 0.3548], ["N", 0.8333, 1.0, 0.3548], ["N", 0.6667, 0.1667, 0.3548], ["N", 0.8333, 0.5, 0.3548], ["N", 0.0, 0.8333, 0.3548], ["N", 1.0, 0.3333, 0.3548], ["H", 0.3333, 1.0, 0.3336], ["H", 0.1667, 0.1667, 0.3336], ["H", 0.3333, 0.5, 0.3336], ["H", 0.5, 0.8333, 0.3336], ["H", 0.6667, 0.6667, 0.3336], ["H", 0.6667, 0.1667, 0.3336], ["H", 0.8333, 0.5, 0.3336], ["H", 0.0, 0.8333, 0.3336], ["H", 1.0, 0.3333, 0.3336], ["Ga", 0.0039, 0.5049, 0.9997], ["Ga", 0.169, 0.8338, 0.0006], ["Ga", 0.0013, 0.0027, 0.0006], ["Ga", 0.166, 0.3335, 0.0006], ["Ga", 0.3318, 0.6679, 0.0038], ["Ga", 0.3298, 0.1639, 0.0003], ["Ga", 0.5005, 0.5083, 0.9984], ["Ga", 0.6659, 0.8345, 0.0003], ["Ga", 0.4971, 0.0051, 0.9995], ["Ga", 0.6727, 0.3358, 0.9999], ["Ga", 0.8312, 0.6661, 0.0005], ["Ga", 0.8359, 0.1683, 0.9992], ["N", 0.1649, 0.6681, 0.0158], ["N", 0.3317, 0.9998, 0.0146], ["N", 0.1679, 0.1682, 0.0144], ["N", 0.3326, 0.4987, 0.0137], ["N", 0.5011, 0.8391, 0.0131], ["N", 0.5022, 0.3376, 0.0104], ["N", 0.6658, 0.6685, 0.0138], ["N", 0.8319, 0.9999, 0.0134], ["N", 0.6692, 0.1674, 0.0128], ["N", 0.8366, 0.5026, 0.0134], ["N", 1.0, 0.8341, 0.012], ["N", 0.9999, 0.3367, 0.0132], ["Ga", 0.1656, 0.6666, 0.0551], ["Ga", 0.3332, 0.9995, 0.0545], ["Ga", 0.167, 0.1669, 0.0544], ["Ga", 0.3331, 0.4989, 0.0543], ["Ga", 0.5009, 0.8353, 0.054], ["Ga", 0.5004, 0.3343, 0.053], ["Ga", 0.6663, 0.6668, 0.0541], ["Ga", 0.8329, 0.0001, 0.0539], ["Ga", 0.6674, 0.1664, 0.0537], ["Ga", 0.8345, 0.5005, 0.054], ["Ga", 0.0002, 0.8335, 0.0536], ["Ga", 0.9999, 0.3341, 0.0538], ["N", 0.0, 0.5, 0.0675], ["N", 0.1667, 0.8333, 0.0675], ["N", 0.0, 0.0, 0.0675], ["N", 0.1667, 0.3333, 0.0675], ["N", 0.3333, 0.6667, 0.0675], ["N", 0.3333, 0.1667, 0.0675], ["N", 0.5, 0.5, 0.0675], ["N", 0.6667, 0.8333, 0.0675], ["N", 0.5, 0.0, 0.0675], ["N", 0.6667, 0.3333, 0.0675], ["N", 0.8333, 0.6667, 0.0675], ["N", 0.8333, 0.1667, 0.0675], ["Ga", 0.0, 0.5, 0.1082], ["Ga", 0.1667, 0.8333, 0.1082], ["Ga", 0.0, 0.0, 0.1082], ["Ga", 0.1667, 0.3333, 0.1082], ["Ga", 0.3333, 0.6667, 0.1082], ["Ga", 0.3333, 0.1667, 0.1082], ["Ga", 0.5, 0.5, 0.1082], ["Ga", 0.6667, 0.8333, 0.1082], ["Ga", 0.5, 0.0, 0.1082], ["Ga", 0.6667, 0.3333, 0.1082], ["Ga", 0.8333, 0.6667, 0.1082], ["Ga", 0.8333, 0.1667, 0.1082], ["N", 0.1667, 0.6667, 0.1216], ["N", 0.3333, 1.0, 0.1216], ["N", 0.1667, 0.1667, 0.1216], ["N", 0.3333, 0.5, 0.1216], ["N", 0.5, 0.8333, 0.1216], ["N", 0.5, 0.3333, 0.1216], ["N", 0.6667, 0.6667, 0.1216], ["N", 0.8333, 1.0, 0.1216], ["N", 0.6667, 0.1667, 0.1216], ["N", 0.8333, 0.5, 0.1216], ["N", 0.0, 0.8333, 0.1216], ["N", 1.0, 0.3333, 0.1216], ["Ga", 0.1667, 0.6667, 0.1624], ["Ga", 0.3333, 1.0, 0.1624], ["Ga", 0.1667, 0.1667, 0.1624], ["Ga", 0.3333, 0.5, 0.1624], ["Ga", 0.5, 0.8333, 0.1624], ["Ga", 0.5, 0.3333, 0.1624], ["Ga", 0.6667, 0.6667, 0.1624], ["Ga", 0.8333, 1.0, 0.1624], ["Ga", 0.6667, 0.1667, 0.1624], ["Ga", 0.8333, 0.5, 0.1624], ["Ga", 0.0, 0.8333, 0.1624], ["Ga", 1.0, 0.3333, 0.1624], ["N", 0.0, 0.5, 0.1757], ["N", 0.1667, 0.8333, 0.1757], ["N", 0.0, 0.0, 0.1757], ["N", 0.1667, 0.3333, 0.1757], ["N", 0.3333, 0.6667, 0.1757], ["N", 0.3333, 0.1667, 0.1757], ["N", 0.5, 0.5, 0.1757], ["N", 0.6667, 0.8333, 0.1757], ["N", 0.5, 0.0, 0.1757], ["N", 0.6667, 0.3333, 0.1757], ["N", 0.8333, 0.6667, 0.1757], ["N", 0.8333, 0.1667, 0.1757], ["Ga", 0.0, 0.5, 0.2165], ["Ga", 0.1667, 0.8333, 0.2165], ["Ga", 0.0, 0.0, 0.2165], ["Ga", 0.1667, 0.3333, 0.2165], ["Ga", 0.3333, 0.6667, 0.2165], ["Ga", 0.3333, 0.1667, 0.2165], ["Ga", 0.5, 0.5, 0.2165], ["Ga", 0.6667, 0.8333, 0.2165], ["Ga", 0.5, 0.0, 0.2165], ["Ga", 0.6667, 0.3333, 0.2165], ["Ga", 0.8333, 0.6667, 0.2165], ["Ga", 0.8333, 0.1667, 0.2165], ["N", 0.1667, 0.6667, 0.2298], ["N", 0.3333, 1.0, 0.2298], ["N", 0.1667, 0.1667, 0.2298], ["N", 0.3333, 0.5, 0.2298], ["N", 0.5, 0.8333, 0.2298], ["N", 0.5, 0.3333, 0.2298], ["N", 0.6667, 0.6667, 0.2298], ["N", 0.8333, 1.0, 0.2298], ["N", 0.6667, 0.1667, 0.2298], ["N", 0.8333, 0.5, 0.2298], ["N", 0.0, 0.8333, 0.2298], ["N", 1.0, 0.3333, 0.2298], ["H", 0.3333, 1.0, 0.2511], ["H", 0.1667, 0.1667, 0.2511], ["H", 0.3333, 0.5, 0.2511], ["H", 0.5, 0.8333, 0.2511], ["H", 0.6667, 0.6667, 0.2511], ["H", 0.6667, 0.1667, 0.2511], ["H", 0.8333, 0.5, 0.2511], ["H", 0.0, 0.8333, 0.2511], ["H", 1.0, 0.3333, 0.2511], ["O", 0.0352, 0.1859, 0.66], ["Tb", 0.6172, 0.0208, 0.6858], ["O", 0.434, 0.9898, 0.7793], ["O", 0.2889, 0.612, 0.6212], ["O", 0.1404, 0.2972, 0.9628], ["O", 0.0462, 0.5439, 0.9616], ["O", 0.5497, 0.3205, 0.6674], ["P", 0.138, 0.6861, 0.8149], ["O", 0.876, 0.3502, 0.7474], ["P", 0.1633, 0.5787, 0.6408], ["O", 0.6629, 0.3637, 0.6206], ["O", 0.4825, 0.5556, 0.9612], ["P", 0.3526, 0.2876, 0.7586], ["O", 0.4866, 0.3326, 0.8237], ["O", 0.222, 0.6851, 0.9217], ["O", 0.8247, 0.1433, 0.8919], ["O", 0.7501, 0.4212, 0.8259], ["P", 0.6683, 0.3306, 0.9348], ["O", 0.2863, 0.5156, 0.8976], ["P", 0.334, 0.6595, 0.9041], ["O", 0.1519, 0.7402, 0.7456], ["O", 0.0007, 0.0828, 0.8717], ["O", 0.923, 0.7285, 0.9193], ["P", 0.473, 0.4551, 0.8057], ["O", 0.3078, 0.666, 0.9664], ["P", 0.8376, 0.2924, 0.8947], ["O", 0.9277, 0.3353, 0.8275], ["O", 0.7217, 0.4761, 0.9219], ["O", 0.6399, 0.786, 0.621], ["O", 0.834, 0.1605, 0.7903], ["O", 0.8499, 0.1049, 0.7417], ["P", 0.1141, 0.1793, 0.8475], ["O", 0.7776, 0.6238, 0.9641], ["O", 0.0011, 0.0312, 0.9629], ["O", 0.3438, 0.0155, 0.9183], ["O", 0.2325, 0.3308, 0.7563], ["O", 0.786, 0.3145, 0.8669], ["O", 0.9601, 0.395, 0.9097], ["O", 0.8928, 0.1894, 0.6202], ["O", 0.8202, 0.9252, 0.9073], ["O", 0.5218, 0.5236, 0.6211], ["Tb", 0.313, 0.0384, 0.8137], ["P", 0.8949, 0.4484, 0.8417], ["O", 0.787, 0.6702, 0.6231], ["O", 0.2916, 0.3294, 0.6676], ["O", 0.8139, 0.2119, 0.7007], ["O", 0.8566, 0.9434, 0.7788], ["O", 0.1908, 0.5305, 0.7503], ["P", 0.7026, 0.7574, 0.6964], ["O", 0.7325, 0.3413, 0.9633], ["O", 0.6615, 0.6612, 0.9236], ["O", 0.7519, 0.0738, 0.8396], ["O", 0.4757, 0.7249, 0.9237], ["O", 0.1841, 0.6862, 0.6607], ["P", 0.2031, 0.4174, 0.7336], ["P", 0.5817, 0.2566, 0.6433], ["O", 0.2966, 0.1117, 0.9636], ["O", 0.6492, 0.8157, 0.9618], ["P", 0.4973, 0.9422, 0.7574], ["P", 0.7988, 0.0298, 0.7708], ["O", 0.2262, 0.666, 0.7909], ["P", 0.8683, 0.1724, 0.8227], ["O", 0.2971, 0.1647, 0.7772], ["O", 0.9565, 0.0005, 0.6238], ["O", 0.0581, 0.3158, 0.7209], ["O", 0.4887, 0.0494, 0.9626], ["O", 0.8759, 0.1682, 0.9613], ["O", 0.483, 0.4164, 0.7741], ["P", 0.3851, 0.803, 0.8484], ["O", 0.4838, 0.7698, 0.8357], ["O", 0.2113, 0.9108, 0.623], ["O", 0.6394, 0.6272, 0.7145], ["O", 0.9649, 0.5561, 0.8629], ["O", 0.1774, 0.0939, 0.8375], ["O", 0.4049, 0.2851, 0.7301], ["O", 0.3909, 0.9415, 0.8445], ["O", 0.6281, 0.6465, 0.6641], ["O", 0.0236, 0.1688, 0.92], ["O", 0.1826, 0.8047, 0.9627], ["P", 0.185, 0.6731, 0.9531], ["O", 0.2218, 0.685, 0.8409], ["O", 0.6441, 0.1674, 0.6495], ["O", 0.1989, 0.3229, 0.8565], ["O", 0.6328, 0.9453, 0.7694], ["O", 0.6367, 0.4786, 0.8672], ["P", 0.8877, 0.2551, 0.7282], ["O", 0.3983, 0.7739, 0.7533], ["P", 0.3967, 0.09, 0.9443], ["Tb", 0.4811, 0.4362, 0.6948], ["O", 0.144, 0.4415, 0.6575], ["O", 0.3177, 0.4817, 0.7131], ["O", 0.5085, 0.2605, 0.9379], ["O", 0.36, 0.4822, 0.8103], ["O", 0.4468, 0.9312, 0.619], ["P", 0.6365, 0.4529, 0.8378], ["O", 0.6288, 0.562, 0.8159], ["O", 0.3761, 0.7776, 0.8825], ["O", 0.4255, 0.1465, 0.6264], ["O", 0.7798, 0.0083, 0.6576], ["O", 0.3826, 0.9757, 0.6667], ["P", 0.1749, 0.3211, 0.6512], ["O", 0.6123, 0.8256, 0.6972], ["O", 0.8526, 0.8404, 0.6918], ["O", 0.5301, 0.0103, 0.7294], ["O", 0.005, 0.1624, 0.8231], ["O", 0.1423, 0.8218, 0.8105], ["O", 0.6963, 0.2412, 0.9143], ["P", 0.648, 0.6596, 0.6325], ["P", 0.9091, 0.0657, 0.8971], ["P", 0.358, 0.9764, 0.6365], ["O", 0.0282, 0.5189, 0.6226], ["P", 0.009, 0.166, 0.9521], ["O", 0.9928, 0.5584, 0.8134], ["P", 0.2344, 0.6873, 0.7584], ["P", 0.5644, 0.6876, 0.9434], ["O", 0.199, 0.3131, 0.6202], ["P", 0.7899, 0.6374, 0.932], ["P", 0.9055, 0.087, 0.6404]]}, "definitions": "The barrier for holes is the channel's valence edge less the insulator's, and that for electrons is the insulator's conduction edge less the channel's. By our own rule, the glass's valence edge passes over one filled level for every 20 anions, which in oxides usually puts it 0.2 to 0.7 eV under the highest, and with nitrogen can put it further. Its conduction edge passes over up to as many empty levels that are spread over fewer than ten atoms.", "run_times": ["r²SCAN and HSE06 on the channel's crystal in our DFT code (4 atoms): 11 s on 16 vCPUs (Intel Xeon).", "melt, quench and vibrations of the glass with PET-MAD, 6 runs (109 atoms): 828 to 916 s each on 4 vCPUs (Intel Xeon).", "r²SCAN relaxation of the glass in our DFT code, 6 runs (109 atoms): 423 to 2,492 s each on 16 vCPUs (Intel Xeon).", "levels of the glass in our DFT code, once with HSE06 and twice with dielectric-dependent PBE0, 6 runs (109 atoms): 399 to 533 s each on 16 vCPUs (Intel Xeon).", "melt and quench of the insulator on the channel with PET-MAD, 10 runs (286 atoms): 1,171 to 1,795 s each on 16 vCPUs (AMD EPYC).", "r²SCAN relaxation of the stack in our DFT code, 10 runs (376 atoms): 745 to 2,177 s each on 16 vCPUs (Intel Xeon)."]}